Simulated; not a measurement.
{"film": "amorphous In–Ga–Zn oxide (In:Ga:Zn = 2:1:3)", "defect": "one or two trapped holes", "series": "Trapped holes in amorphous In–Ga–Zn oxide (In:Ga:Zn = 2:1:3), from site to site", "method": "Plane-wave PAW DFT in our DFT code, at the one k-point (¼, ¼, ¼) and at the film's own fixed lattice. r²SCAN found the structures, with the middle of a smooth cutoff at 330 eV in the searches and then at 540 eV. HSE06, DD-PBE0 and HISS are single points at those structures, at 510 eV. DD-PBE0 has 1/ε∞ = 0.26 of exact exchange, by the film's calculated ε∞, and HISS is a double range-separated hybrid. An even number of electrons was relaxed without spin, and then tested for a lower magnetic state in r²SCAN, but not in the hybrids. \"HSE06, relaxed\" is no single point, but has each structure converged again in HSE06. At each charge DFT relaxed starting structures about the site. Where a first round of those gave a form of the wanted sort, with an even number of electrons, a learned potential proposed more. The lowest form of that sort was taken, which needn't be the lowest in the cell. Where hops were searched, it then settled, step by step, into any lower minimum that it reaches with its charge kept, either over less than 0.2 eV or, if that minimum is no hop away, by a way no higher than its lowest hop. The film wasn't annealed about it. No atom comes or goes, and charge 0 is the perfect film. At +2 two O are bonded, as a peroxide. The first starts lay within about 3.5 Å of the chosen O, and were followed wherever they relaxed to. At +1 one hole is trapped, within 4.2 Å of the chosen O, and may lie on other atoms. A single hole counts as trapped if two atoms have at least 0.45 of its spin in r²SCAN, by Hirshfeld's moments. r²SCAN tends to spread a hole, and to distort the film too little about it. It may find none where a hybrid would, and the hybrids' single points may bind one too weakly. That, or a missed form, would make the correlation energy U too low. So a hole was also relaxed in HSE06 directly, with the metals pushed back from one O near the defect, and the spin set there. It began from r²SCAN's lowest minimum, or from the form with no hole, and r²SCAN's starts may include its result. In \"HSE06, relaxed\", levels and comparisons between sites take the lower of the two forms, unless that hole went over 4.2 Å away. Where it's over 0.1 eV the lower, those comparisons leave out the other methods' values that involve this charge, as a film's means always do. They leave out those values in every method where HSE06's hole didn't stay at the defect, and r²SCAN's lies over 0.2 eV above one that spread or went elsewhere. A formation energy has the Fermi level at the same method's conduction edge and has Kumagai and Oba's correction for a charge's images. A level (q/q′) is the Fermi level at which those charges' lowest forms tie. Unless they say otherwise, levels are counted from the same method's conduction edge in the perfect cell, with its atoms at rest, so a positive one is in the band. The valence edge is that cell's highest filled level, and a level under it means that the holes would rather be in the band. Two charges' forms may lie at different places, and what is calculated from both then includes the energy of that move. The edges are from a 2×2×2 mesh through Γ. Electrons that spread over more than a quarter of the atoms are the band's, and give no value. Atoms' charges and spins, lengths and harmonic wavenumbers are r²SCAN's, the last with all but the defect's own atoms held. A free energy adds the ideal gases, those atoms' modes and an O₂'s spin states, less the chosen O's three modes for each O of the film that those atoms include or replace, and no other change in the film's vibrations or edges. To see whether the glass itself had relaxed, each of r²SCAN's forms was undone and relaxed, which can miss a gain. A form one hop away wasn't, and may include one. It's the end of a hop that was recorded, and others may end lower. In, Ga and Zn count as bonded to O, F or N within 2.65, 2.35 and 2.5 Å, and to Cl within 0.35 more. Two anions are bonded within 2.1 Å, or 2.3 with Cl. A metal's count of O leaves out an added O₂. Its bond to O is broken or made if it passes that length by 0.15 Å on both sides. Coordinates are in Å from the middle of the defect's anions, or from the O that has most of a lone hole, as are a form's distances to the chosen site and to other forms. The film's change leaves out any atom that is added or taken out, with its bonds.", "film's_making": "The film is modelled by 7 cubic, periodic and stoichiometric cells of 162 atoms, with no surface and no hydrogen of their own. A learned potential cooled each from a melt, at 10 K/ps from 1,900 to 700 K, at no pressure. 3 more of this film's cells were dropped for beginning to crystallise. r²SCAN relaxed the cells to zero pressure, though a cube keeps a shear stress of about 1 GPa, and aged them: it put a vacancy (neutral, and +2) or a proton at each O, or a hydride beside each metal atom, relaxed, undid that and relaxed again, and kept any form that was over 0.04 eV lower with no O–O or metal–metal bond. A wider search can still find lower ones. A sputtered or ALD film isn't made so, and its structure may differ.", "known_errors": "At 30 sites of ten such defects in three compositions, r²SCAN's search was repeated with up to twice the starts and other random shakes. Of their 55 forms, 51 kept their energy within 0.05 eV. The other four differed by 0.3 to 0.5 eV (20 to 35% of r²SCAN's mean gap), two each way, so a search can miss a lower form. In cells four times as large, relaxed again in r²SCAN at the lower cutoff and with no new search, 55 formation energies moved by 0.13 eV, and 39 levels by 0.12 (root mean squares; both about 9% of that gap). Those of charged added O, of two holes and of two trapped electrons moved by up to 0.5. One lone hole spread further there. At the same structures, 16 r²SCAN levels differed in VASP by 0.04 eV, and 47 formation energies by 0.08 (root mean squares; 3 and 6% of that gap). From each method's conduction edge, 27 two-electron levels of added O, and of N, F or Cl in an O's place, lay on average 0.60 eV higher in r²SCAN than in the RPA with G₀W₀'s edge, and 0.42 higher in HSE06 (20 and 14% of G₀W₀'s gap). DD-PBE0's and HISS's differed from the RPA's by 2 and 4% of it (root mean squares).", "lab_check": "No energy or level of this defect in an amorphous film was compared with a measurement, so those and their trends with composition are unchecked. We found no sound measured energy of a peroxide of In, Ga or Zn. In crystals, the enthalpies of making Li₂O₂, SrO₂ and BaO₂ from their metals' oxides and O₂ were compared with measured ones, at 298 K and with r²SCAN's harmonic modes. HSE06's were too high by 0.29 eV for each added O (a root mean square; 49% of their size), which misses our bar of 0.2 eV, DD-PBE0's by 49%, HISS's by 41% and r²SCAN's by 27%. HSE06's changes between metals were off by 17% of the measured changes, within our bar of 50%. In crystalline β-Ga₂O₃ a spin resonance is put down to a hole that traps itself on one O, though that is disputed. r²SCAN's search found none there, which is a miss. HSE06's direct relaxation was added after that, and so doesn't count, but traps one, with its level 0.14 eV (3% of the gap) over the valence edge. HSE06's gap of amorphous InGaZnO₄ is 21% under measured ones, and DD-PBE0's and HISS's are 8 to 9% over.", "cell": {"atoms": "In24 Ga12 Zn36 O90", "side_Å": 12.69, "film's_density_g/cm³": 6.06}, "site": "cell 3, site 91, an O that was chosen for having the largest share of its cell's highest filled level in r²SCAN", "that_O_in_the_perfect_film": {"its_metals_(and_how_many_O_each_has)": "Ga at 1.98 Å (5 O), Zn at 2.02 Å (6 O), In at 2.22 Å (5 O), In at 2.30 Å (6 O)", "Bader_charge_e": -1.3, "electron's_potential_energy_over_the_mean_at_O_eV": 0.34, "atoms_within_3.5_Å_of_it_xyz": "O 0.00 0.00 0.00; Ga -0.68 1.79 0.49; Zn 1.48 -0.02 1.38; In -0.80 -1.82 0.98; In 1.05 -1.43 -1.48; O 0.33 1.65 2.10; O -0.75 -2.50 -0.99; O -2.49 1.31 0.45; O 2.20 -1.85 0.25; O 0.59 -1.58 2.54; O 0.03 2.93 -0.93; O 2.80 1.33 0.12; O 0.31 -0.37 -3.17"}, "cell's_gap_eV": {"r²SCAN": 1.1, "HSE06": 2.27, "DD-PBE0": 3.06, "HISS": 3.16, "HSE06, relaxed": 2.33}, "calculated_static_permittivity_in_the_correction": 14.4, "charges": [{"charge": "+2", "starting_structures": "45, of which 6 shared their charge with a band, or had no bond to hold it", "it_is": "a peroxide ion", "bonds": ["O–O at 1.514 Å"], "its_anions": [{"atom": "O", "its_metals_(and_how_many_O_each_has)": "Zn at 2.03 Å (4 O), In at 2.19 Å (5 O), In at 2.32 Å (6 O)", "Bader_charge_e": -0.74}, {"atom": "O", "its_metals_(and_how_many_O_each_has)": "In at 2.18 Å (6 O), In at 2.28 Å (6 O), In at 2.46 Å (6 O)", "Bader_charge_e": -0.71}], "from_the_chosen_site_Å": 3.59, "film's_change": {"furthest_move": "O by 1.33 Å", "move_over_0.5_Å": "1 O and 1 In", "bonds_broken": "1 In–O and 1 Zn–O"}, "atoms_within_3.5_Å_xyz": "O -0.10 0.68 0.32; O 0.10 -0.68 -0.32; In 2.09 -0.08 0.35; Zn -0.38 0.34 2.30; In -1.39 1.99 -0.88; In -1.03 -2.44 0.57; O -0.86 0.75 -2.49; O 1.41 -0.38 2.41; O 2.13 1.44 -1.22; O -1.67 -1.10 2.17; In 0.15 -1.34 -2.69; O -2.70 1.59 0.59; Zn -3.09 -0.22 0.88; O -2.78 -1.69 -0.44; O -0.02 -3.11 -1.32; O 2.61 -2.12 0.40", "its_own_atoms'_wavenumbers_cm⁻¹": [814, 507, 390, 363, 297, 201], "formation_energy_eV": {"r²SCAN": 3.04, "HSE06": 3.47, "DD-PBE0": 4.17, "HISS": 4.4, "HSE06, relaxed": 3.53}, "of_which_the_images'_correction_in_r²SCAN_eV": 0.44}, {"charge": "+1", "starting_structures": "12, of which 12 spread the hole over many atoms", "no_form_in_r²SCAN": "r²SCAN found none here.", "the_hole_as_it_relaxed_in_HSE06_directly,_with_that_method's_lengths_and_spins": {"atoms_with_at_least_0.1_of_the_hole's_spin": [{"atom": "O", "its_metals_(and_how_many_O_each_has)": "Zn at 1.95 Å (6 O), Ga at 2.05 Å (5 O), In at 2.27 Å (5 O), In at 2.42 Å (6 O)", "spin": 0.37}, {"atom": "O", "its_metals_(and_how_many_O_each_has)": "Ga at 1.87 Å (4 O), Ga at 1.90 Å (5 O), Zn at 2.04 Å (6 O)", "spin": 0.15, "from_the_first_Å": 2.56}, {"atom": "Zn", "spin": 0.14, "from_the_first_Å": 1.95}, {"atom": "O", "its_metals_(and_how_many_O_each_has)": "Zn at 1.99 Å (4 O), Zn at 2.11 Å (6 O), In at 2.12 Å (6 O), In at 2.34 Å (6 O)", "spin": 0.13, "from_the_first_Å": 2.75}], "from_the_chosen_site_Å": 0.04, "from_the_other_charges'_forms_Å": {"+2": 3.6}, "film's_change": {"furthest_move": "O by 0.23 Å"}, "formation_energy_eV": {"HSE06, relaxed": 2.04}}}], "levels_from_the_conduction_edge_eV": {"(+2/0)": {"r²SCAN": -1.52, "HSE06": -1.73, "DD-PBE0": -2.08, "HISS": -2.2, "HSE06, relaxed": -1.77}, "(+2/+1)": {"HSE06, relaxed": -1.5}, "(+1/0)": {"HSE06, relaxed": -2.04}}, "those_levels_over_the_valence_edge_eV": {"(+2/0)": {"r²SCAN": -0.42, "HSE06": 0.53, "DD-PBE0": 0.97, "HISS": 0.96, "HSE06, relaxed": 0.56}, "(+2/+1)": {"HSE06, relaxed": 0.83}, "(+1/0)": {"HSE06, relaxed": 0.29}}, "correlation_energy_U,_the_second_electron's_level_less_the_first's_eV": {"HSE06, relaxed": -0.54}, "notes": ["In r²SCAN the level (+2/0) is under the valence edge, so that charge's holes would rather be in the band."], "note_on_the_runs": "A run of rough relaxations has up to four, with the time of all and the steps of the longest.", "run_times": ["rough r²SCAN relaxations of a search, in our DFT code, 26 runs (162 atoms): 70 to 1,202 s each on 4 vCPUs (AMD EPYC, Intel Xeon).", "relaxations with a learned potential, and not DFT (162 atoms): 8 s on one shared H100.", "r²SCAN relaxation and single point, in our DFT code, 2 runs (162 atoms): 152 to 465 s each on 8 vCPUs (AMD EPYC, Intel Xeon).", "single points in HSE06, DD-PBE0, HISS, with the search for lower states, in our DFT code (162 atoms): 1,184 s on 16 vCPUs (Intel Xeon).", "HSE06 relaxation and single point, in our DFT code (162 atoms): 528 s on 16 vCPUs (AMD EPYC).", "r²SCAN force constants by finite differences, in our DFT code, 2 runs (162 atoms): 260 to 297 s each on 8 vCPUs (AMD EPYC, Intel Xeon).", "HSE06 relaxation and single point, in our DFT code, 2 runs (162 atoms): 28 to 60 s each on one H100.", "single points in HSE06, DD-PBE0, HISS, with the search for lower states, in our DFT code (162 atoms): 67 s on one H100.", "single points in r²SCAN, HSE06, DD-PBE0, HISS, with the search for lower states, in our DFT code (162 atoms): 111 s on one H100.", "single points in HSE06, with the search for lower states, in our DFT code (162 atoms): 37 s on one H100."]}